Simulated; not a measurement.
{"formula": "KCa2(HPO4)(H2PO4)3·2H2O", "space_group": "P1", "property": "effective masses", "method": {"name": "r²SCAN without spin–orbit coupling or phonons, as the bare bands' conductivity masses, averaged over each edge's carriers at 300 K", "program": "The DFT code and BoltzTraP2 26.3.1", "known_error": "We have no test on bands as narrow as its holes', whose masses depend strongly on the functional, and whose real carriers often hop as small polarons, while in our tests the electrons' masses of 12 semiconductors were 8% off HSE06's."}, "notes": ["A carrier's mass is the harmonic mean over directions.", "The distance to the next band is the least at one k-point, among the states within 0.1 eV of the edge.", "A density-of-states mass gives the effective density of states at 300 K, and can lie under the conductivity mass where a band isn't parabolic.", "Values are capped at 50 mₑ. A heavier mass is only rough, and the interpolation's noise can make it far too light.", "Coordinates of k are in the reciprocal axes of the conventional cell.", "The remaining notes are on the crystal's structure and ground state.", "The gap in r²SCAN is typically 20 to 30% too narrow, by our tests."], "caution": "Some of these results are doubtful; see the notes after them.", "structure": {"cell": {"a": 5.65, "b": 6.231, "c": 12.24, "alpha": 76.39, "beta": 84.56, "gamma": 65.21}, "sites": [["K", "1a", -0.0097, -0.0017, 0.0141], ["Ca", "1a", 0.5106, 0.6839, 0.5696], ["Ca", "1a", 0.513, 0.2771, 0.3705], ["H", "1a", 0.1303, 0.056, 0.2669], ["H", "1a", 0.1415, 0.3958, 0.6577], ["H", "1a", 0.2859, 0.3084, 0.1684], ["H", "1a", 0.4679, 0.0413, 0.1713], ["H", "1a", 0.4682, 0.0083, 0.9491], ["H", "1a", 0.486, 0.4714, 0.9648], ["H", "1a", 0.5412, 0.9192, 0.7639], ["H", "1a", 0.7862, 0.6779, 0.7738], ["H", "1a", 0.8747, 0.5687, 0.2787], ["H", "1a", 0.8881, 0.9171, 0.6717], ["H", "1a", 0.9564, 0.4946, 0.9875], ["P", "1a", 0.0083, 0.7701, 0.3708], ["P", "1a", 0.0139, 0.193, 0.5655], ["P", "1a", 0.3326, 0.3723, 0.8333], ["P", "1a", 0.6259, 0.6149, 0.1093], ["O", "1a", 0.0413, 0.5788, 0.2993], ["O", "1a", 0.048, 0.947, 0.6502], ["O", "1a", 0.0637, 0.5307, 0.8686], ["O", "1a", 0.2577, 0.6623, 0.4367], ["O", "1a", 0.2694, 0.1251, 0.5041], ["O", "1a", 0.3664, 0.1529, 0.2208], ["O", "1a", 0.3766, 0.4147, 0.7077], ["O", "1a", 0.3779, 0.0937, 0.8724], ["O", "1a", 0.4149, 0.5672, 0.0634], ["O", "1a", 0.5509, 0.3911, 0.8949], ["O", "1a", 0.5851, 0.8811, 0.0653], ["O", "1a", 0.6404, 0.5484, 0.237], ["O", "1a", 0.6618, 0.8097, 0.7185], ["O", "1a", 0.7534, 0.8393, 0.4327], ["O", "1a", 0.763, 0.3026, 0.5005], ["O", "1a", 0.9035, 0.4464, 0.0681], ["O", "1a", 0.9764, 0.0145, 0.2832], ["O", "1a", 0.9777, 0.3863, 0.6364]], "relaxed_in": "r²SCAN", "starting_structure": "a calculated one from the Materials Project"}, "values": {"electron_mass_mₑ": 0.55, "electron_masses_by_direction_mₑ": {"at 16° from b": 0.52, "at 11° from a": 0.53, "at 7° from the normal to the ab plane": 0.61}, "electron_density_of_states_mass_mₑ": 0.54, "effective_density_of_conduction_states_at_300_K_per_cm3": 1e+19, "conduction_bottom_at": "Γ", "distance_to_the_next_conduction_band_eV": 1.03, "hole_mass_mₑ": "over 50", "hole_masses_by_direction_mₑ": {"along b": 24, "normal to the bc plane": "over 50", "normal to the ab plane": "over 50"}, "hole_density_of_states_mass_mₑ": 22, "effective_density_of_valence_states_at_300_K_per_cm3": 2.5e+21, "valence_top_at": "zone-boundary point k = (0, 0.5, 0.5)", "distance_to_the_next_valence_band_eV": 0.04}, "ground_state": {"method": "r²SCAN", "program": "dft", "energy_above_hull_meV_per_atom": 1, "magnetic_order": "none"}, "notes_on_the_results": {"notes": ["Holes, whose edge lies at the zone-boundary point k = (0, 0.5, 0.5): 23.6 mₑ along b, 350 normal to the bc plane and 680 normal to the ab plane, with a harmonic mean of 64. Their density-of-states mass, with all bands and valleys, is 21.7 mₑ. At the edge's own wavevector, the next band lies 0.08 eV lower. Among the states within 0.1 eV of the edge, that vertical distance falls to about 0.04 eV.", "HSE06 puts the valence top at zone-boundary point k = (0.5, 0.5, 0.5), so the holes' masses may differ from these."]}, "run_times": {"this_property": ["r²SCAN single point with band energies, 6 runs (36 atoms, 30 k-points): from 10 s (bands at 1 k-point) to 1.7 min (bands at 265 k-points) on 16 vCPUs (AMD EPYC), summing to 5.5 min.", "BoltzTraP2, band interpolation and Boltzmann transport (36 atoms, 7 bands, 461 irreducible k-points): 6 s on 4 vCPUs (AMD EPYC).", "Together these used 88 vCPU-minutes."]}}